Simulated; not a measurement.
{"formula": "V3Ir", "space_group": "Pm-3n", "property": "relaxed structure and ground state", "method": {"name": "SCAN", "program": "VASP 6.6.1", "in_general": "The crystal is relaxed with density functional theory in VASP, a plane-wave PAW code, using SCAN, a meta-GGA functional, with spin. DFT starts from a learned potential's guess (PET-MAD or PET-OMat) where that lies near the starting structure, and from the starting structure too where the guess goes far. A few collinear magnetic orders are tried wherever a moment survives, and the relaxation keeps the starting symmetry unless such an order lowers it. All this is at 0 K, for perfectly ordered crystals, without zero-point energy, spin–orbit coupling, a Hubbard U or long-range dispersion forces. VASP gives the energies, forces and stresses, and our own optimiser moves the atoms and the cell, with the stress corrected for the finite cutoff."}, "structure": {"cell": {"a": 4.734}, "sites": [["V", "6c", 0.25, 0, 0.5], ["Ir", "2a", 0, 0, 0]], "relaxed_in": "SCAN", "starting_structure": "a measured one from the Crystallography Open Database", "before_relaxation": {"space_group": "Pm-3n", "cell": {"a": 4.786}, "sites": [["V", "6c", 0.25, 0, 0.5], ["Ir", "2a", 0, 0, 0]]}}, "values": {"volume_Å3_per_atom": 13.26, "density_g_per_cm3": 10.8, "formation_energy_eV_per_atom": -0.679, "band_gap_eV": 0.0, "magnetic_order": "none"}, "measured": ["Measured at an unlisted temperature: a = 4.786 Å (Giessen et al., Journal of the Less-Common Metals 13, 62, 1967; COD 1523683). The relaxed volume is 3.2% smaller."], "notes_on_the_results": {"notes": ["Relaxed V₃Ir: space group Pm-3n, 8 atoms in the primitive cell, 13.26 Å³ per atom, 10.80 g/cm³", "Neighbours: V has 10 V (2 at 2.37 and 8 at 2.90 Å) and 4 Ir at 2.65 Å. Ir has 12 V at 2.65 Å [icosahedron].", "Formation energy: −0.679 eV per atom, from bcc V (space group Im-3m, ferromagnetic in SCAN, unlike the real metal) and fcc Ir (space group Fm-3m).", "Magnetism: no moments. No lower state came from starting with parallel or opposed spins.", "Band gap (SCAN): none, so it is a metal. The density of states at the Fermi level, averaged over about 0.1 eV, is 0.43 per eV per atom."]}, "run_times": {"this_calculation": ["VASP, SCAN single point, 7 runs (8 atoms): from 2.9 min (256 k-points, light settings) to 14 min (256 k-points, spin-polarised, light settings) on 4 vCPUs (AMD EPYC), summing to 55 min.", "VASP, SCAN single point, 3 runs (16 atoms, 128 k-points, spin-polarised, light settings): 14 to 47 min each on 16 vCPUs, summing to 87 min.", "The learned potential PET-OMat, finite-difference Hessian to precondition DFT's relaxation (8 atoms): 12 s on 4 vCPUs (AMD EPYC).", "VASP, SCAN relaxation (8 atoms, 256 k-points, 3 steps): 4.6 min on 16 vCPUs (AMD EPYC).", "VASP, SCAN single point with band energies (8 atoms, 500 k-points, bands at 72 k-points): 2.5 min on 16 vCPUs (AMD EPYC).", "Together these used 29 vCPU-hours."]}}